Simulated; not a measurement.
{"formula": "Sn4SeS3", "space_group": "Pm", "property": "large polarons", "method": {"name": "r²SCAN+rVV10, by Fröhlich's model and Feynman's solution of it, from the band masses, the Born charges and the vibrations at Γ, with the response to a field in r²SCAN", "program": "dft", "known_error": "In our tests on six simple semiconductors and halides, the electrons' coupling lay within 20% of the value that follows from measurements in five (listed by Devreese, arXiv:cond-mat/0004497) and was half of it in CuCl (whose measured phonon we took from memory), and holes, edges of d or f bands and compounds of Pb, Bi or Po weren't tested."}, "notes": ["Spin–orbit coupling is left out. Where an edge is made of the levels of Sn or Se, other than s levels, it can change that carrier's mass severalfold, and the other values change with the mass.", "Masses are in electron masses, at the polar phonons' energy from each band edge, and α is the Fröhlich coupling. The model leaves out short-range forces, which can trap a carrier whatever its α.", "Here k is in the reciprocal vectors of the cell that is given."], "caution": "Some of these results are doubtful; see the notes after them.", "values": {"electron_frohlich_coupling": 0.492, "electron_polaron_binding_meV": 14, "electron_polaron_mass_m_e": 0.31, "hole_frohlich_coupling": 0.778, "hole_polaron_binding_meV": 23, "hole_polaron_mass_m_e": 0.65, "mean_longitudinal_polar_phonon_meV": 29}, "structure": {"cell": {"a": 4.498, "b": 3.996, "c": 11.243, "beta": 90.02}, "sites": [["Sn", "1a", 0, 0, 0], ["Sn", "1a", 0.2268, 0, 0.5114], ["Sn", "1b", 0.4645, 0.5, 0.2675], ["Sn", "1b", 0.7296, 0.5, 0.7713], ["Se", "1a", 0.8785, 0, 0.2418], ["S", "1a", 0.3499, 0, 0.7413], ["S", "1b", 0.3758, 0.5, 0.0357], ["S", "1b", 0.8476, 0.5, 0.543]], "relaxed_in": "r²SCAN+rVV10", "starting_structure": "a calculated one from the Open Quantum Materials Database"}, "ground_state": {"method": "r²SCAN+rVV10", "program": "dft", "energy_above_hull_meV_per_atom": 4, "magnetic_order": "none"}, "notes_on_the_results": {"notes": ["ε∞ is 13.14 and ε₀ is 28.6, and 1/ε∞ − 1/ε₀, as a mean over directions, is 0.0410. The longitudinal polar modes that screen most lie between 20 and 36 meV.", "Electrons, at a point near k = (0, 0.33, 0): the conductivity mass is 0.28, and α uses ⟨√m⟩² = 0.30. Summed over the polar modes, α is 0.49, and with a mean phonon of 29 meV the length √(ħ/2mω) is 20.8 Å. The polaron is bound by 14.4 meV, and its mass is 0.31. With the band's anisotropy, the coupling is taken to add to the polaron's mass as α = 0.54 would in a round band. By direction and band, the masses run from about 0.19 to 0.67 or more, so one mass stands for them only roughly.", "Holes, at a point near k = (0.47, 0, −0.09): the conductivity mass is 0.55, and α uses ⟨√m⟩² = 0.76. Summed over the polar modes, α is 0.78, and with a mean phonon of 29 meV the length √(ħ/2mω) is 13.2 Å. The polaron is bound by 22.9 meV, and its mass is 0.65. With the band's anisotropy, the coupling is taken to add to the polaron's mass as α = 0.97 would in a round band. By direction and band, the masses run from about 0.33 to 6.7 or more, so one mass stands for them only roughly.", "With so narrow a calculated gap, ε∞ and a light band's mass can be far off, and the polarons' values with them.", "The remaining notes are on the crystal's structure and ground state.", "At its size, the gap in r²SCAN+rVV10 is typically 20 to 40% too narrow, by our tests, and can be under half the real one."]}, "run_times": {"this_property": ["r²SCAN+rVV10 finite-difference Γ-point phonons with their ground state (8 atoms, 100 k-points): 72 s on 16 vCPUs (AMD EPYC).", "r²SCAN DFPT permittivity and Born charges with their ground state (8 atoms, 100 k-points, 440-point k-mesh for the density and further k-points of its own for the field's response): 1.9 min on 16 vCPUs (AMD EPYC).", "r²SCAN+rVV10 single point with band energies, 2 runs (8 atoms, 100 k-points, bands at 197 k-points): 10 to 12 s each on 16 vCPUs (AMD EPYC).", "r²SCAN+rVV10 single point with band energies, 4 runs (8 atoms, 100 k-points): from 8 s (bands at 1 k-point) to 11 s (bands at 20 k-points) on 4 vCPUs (AMD EPYC), summing to 36 s.", "Together these used 57 vCPU-minutes."]}}